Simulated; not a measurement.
{"material": "AlN with Ca on 8.33% of the cation sites and O on 8.33% of the anion sites, stress-free", "wanted": "its permittivity, stiffness and piezoelectric constants", "series": ["AlN with 4 X on cation sites and 4 O on anion sites, in a cell of 48 formula units, stress-free: the element X changes", "AlN with n Ca on cation sites and n O on anion sites, in a cell of 48 formula units, stress-free: the number n changes", "Wurtzites with 4 Ca on cation sites and 4 O on anion sites, in a cell of 48 formula units, stress-free: the host changes"], "method": "Plane-wave PAW DFT in our DFT code, at 0 K, in a neutral periodic cell of 48 formula units, Al44Ca4N44O4, with a smooth cutoff centred at 570 eV (510 in HSE06). Structures were searched with the learned potential PET-MAD, and relaxed on the forces of r²SCAN+rVV10. The cations are in one fixed quasi-random arrangement. Vacancies and guest anions are on the lowest sites that a search of the stress-free phase found. The cell's a and c are relaxed, and it keeps its hexagonal shape. Values in r²SCAN, PBEsol, LDA and HSE06 are each relaxed again in that functional, on its own lattice. Gaps are between the last filled and the first empty level on four k-points that include Γ, after a search for lower electronic states. Optical permittivities and Born charges are by perturbation theory, on k-points that our DFT code refines. The ions' harmonic response, the stiffness and the Berry phases are by finite differences on the k-point (¼, ¼, ¼), and in HSE06 on those four points.", "definitions": "Permittivities are relative and at fixed strain, stiffnesses are at fixed field, and piezoelectric constants are the proper ones. All are those of one domain, with no part from moving walls, hopping defects or a change of phase. Axis 3 is c, from a cation to the anion that it bonds along c, and the tensors are averaged about it. d33f = e33/C33 and e31f = e31 − e33·C13/C33 are a clamped film's, kt² = e33²/(e33² + ε₀·ε33·C33), and the sound speed is the longitudinal one at open circuit. The effective polar frequency is that at which one vibration with all the Born charges' strength would give the ions' part of the permittivity. The shifts are means along axis 3, for a field or a strain along it, and linearity is tested only there. Coordinations are Hoppe's effective ones.", "known_errors": ["Mean errors of r²SCAN+rVV10 against measurements at room temperature, with marks that were set beforehand: undoped wurtzites' stiffness, 5% on 15 values (mark 10%); undoped wurtzites' piezoelectric constants, 17% on 6 values (mark 20%); undoped wurtzites' static permittivity, 8% on 5 values (mark 15%); AlScN's stiffness, 5% on 14 values (mark 10%) and 8% on 6 changes with doping (mark 50%); AlScN's piezoelectric constants e, 10% on 11 values (mark 20%) and 22% on 2 changes with doping (mark 50%); AlScN's piezoelectric constants d, 13% on 7 values (mark 30%); d33 in wurtzite alloys other than AlScN, 57% on 4 values (mark 30%), which misses; their gain in d33, 37% on 6 changes with doping (mark 50%); AlN alloys' coupling, 36% on 7 values (mark 30%) and 65% on 2 changes with doping (mark 50%), which misses; AlN alloys' sound speed, 6% on 5 values (mark 7%) and 20% on 3 changes with doping (mark 50%); AlN alloys' static permittivity, 19% on 8 values (mark 20%); wurtzites' optical permittivity, 12% on 11 values (mark 10%) and 37% on 5 changes with doping (mark 50%), which misses.", "For AlN and its alloys alone, the sizes were off by these amounts: static permittivity −35 to +15% (9 values); constants e −13 to +24% (14 values); constants d −22 to +28% (9 values); coupling −4 to +94% (7 values); stiffness −16 to +14% (19 values); optical permittivity −6 to −3% (3 values).", "Most alloys' measured values are films' or resonators', and laboratories differ by up to about half, so that error may not all be the method's. Strained films, GaN's piezoelectric constants and hosts other than AlN, GaN and ZnO weren't checked against measurements.", "Against denser k-meshes, in three alloys, the semilocal permittivities, stiffnesses and e33 moved by 0.2% at most, and the shears' e by under 2%.", "In 8 polar cells VASP, along our DFT code's patterns of shifts, differed on average by 12.6% in the ions' part of ε33, 1.2% in e33 and 0.3% in C33.", "In 12 nitride alloys, the standard deviation between two or three quasi-random arrangements was 0 to 8% in e33, 1 to 12% in d33f and 0 to 5% in ε33."], "phases": {"wurtzite": {"static_permittivity_33": {"r²SCAN+rVV10": 9.75, "r²SCAN": 9.79, "PBEsol": 10.46, "LDA": 10.18, "HSE06": 9.75}, "static_permittivity_11": {"r²SCAN+rVV10": 7.97, "r²SCAN": 8.0, "PBEsol": 8.49, "LDA": 8.28, "HSE06": 7.92}, "optical_permittivity_33": {"r²SCAN+rVV10": 4.38, "r²SCAN": 4.36, "PBEsol": 4.77, "LDA": 4.68, "HSE06": 4.27}, "optical_permittivity_11": {"r²SCAN+rVV10": 4.21, "r²SCAN": 4.19, "PBEsol": 4.56, "LDA": 4.48, "HSE06": 4.11}, "e33_C_per_m2": {"r²SCAN+rVV10": 1.66, "r²SCAN": 1.61, "PBEsol": 1.74, "LDA": 1.82, "HSE06": 1.67}, "e31_C_per_m2": {"r²SCAN+rVV10": -0.65, "r²SCAN": -0.62, "PBEsol": -0.68, "LDA": -0.71, "HSE06": -0.64}, "e15_C_per_m2": {"r²SCAN+rVV10": -0.34, "r²SCAN": -0.32, "PBEsol": -0.36, "LDA": -0.38, "HSE06": -0.34}, "d33_pm_per_V": {"r²SCAN+rVV10": 7.2, "r²SCAN": 6.9, "PBEsol": 8.6, "LDA": 8.6, "HSE06": 7.4}, "d31_pm_per_V": {"r²SCAN+rVV10": -2.9, "r²SCAN": -2.8, "PBEsol": -3.4, "LDA": -3.5, "HSE06": -2.9}, "d15_pm_per_V": {"r²SCAN+rVV10": -3.2, "r²SCAN": -3.0, "PBEsol": -3.6, "LDA": -3.7, "HSE06": -3.1}, "d33f_pm_per_V": {"r²SCAN+rVV10": 5.2, "r²SCAN": 5.04, "PBEsol": 5.98, "LDA": 5.97, "HSE06": 5.28}, "e31f_C_per_m2": {"r²SCAN+rVV10": -1.22, "r²SCAN": -1.17, "PBEsol": -1.33, "LDA": -1.4, "HSE06": -1.23}, "thickness_coupling_kt2_percent": {"r²SCAN+rVV10": 9.1, "r²SCAN": 8.6, "PBEsol": 10.1, "LDA": 10.8, "HSE06": 9.2}, "C33_GPa": {"r²SCAN+rVV10": 319, "r²SCAN": 319, "PBEsol": 292, "LDA": 305, "HSE06": 316}, "C11_GPa": {"r²SCAN+rVV10": 356, "r²SCAN": 355, "PBEsol": 331, "LDA": 348, "HSE06": 356}, "C12_GPa": {"r²SCAN+rVV10": 142, "r²SCAN": 138, "PBEsol": 136, "LDA": 145, "HSE06": 141}, "C13_GPa": {"r²SCAN+rVV10": 110, "r²SCAN": 108, "PBEsol": 109, "LDA": 116, "HSE06": 111}, "C44_GPa": {"r²SCAN+rVV10": 107, "r²SCAN": 108, "PBEsol": 98, "LDA": 102, "HSE06": 108}, "sound_speed_along_c_km_per_s": {"r²SCAN+rVV10": 10.39, "r²SCAN": 10.38, "PBEsol": 10.03, "LDA": 10.16, "HSE06": 10.35}, "gap_eV": {"r²SCAN+rVV10": 3.83, "r²SCAN": 3.85, "PBEsol": 3.17, "LDA": 3.42, "HSE06": 4.62}, "lattice_constants_A": {"r²SCAN+rVV10": [3.157, 5.0], "r²SCAN": [3.161, 5.008], "PBEsol": [3.166, 5.007], "LDA": [3.141, 4.964], "HSE06": [3.159, 4.997]}, "what_explains_them_in_r²SCAN+rVV10": {"c_over_a": 1.584, "mean_u": 0.3853, "least_and_most_buckling_of_a_column_A": [0.36, 0.63], "volume_per_cation_site_A3": 21.58, "density_g_per_cm3": 3.251, "by_element": {"Al": {"coordination": 4.0, "bond_A": 1.89, "bader_charge_e": 2.5, "born_charge_11_33_e": [2.54, 2.68], "shift_against_N_pm_per_MV_per_cm": 0.23, "shift_against_N_pm_per_percent_of_strain": 0.96}, "Ca": {"coordination": 4.1, "bond_A": 2.226, "bader_charge_e": 1.45, "born_charge_11_33_e": [2.25, 2.32], "shift_against_N_pm_per_MV_per_cm": 0.35, "shift_against_N_pm_per_percent_of_strain": 2.78}, "N": {"coordination": 3.8, "bond_A": 1.896, "bader_charge_e": -2.47, "born_charge_11_33_e": [-2.54, -2.68]}, "O": {"coordination": 3.2, "bond_A": 1.883, "bader_charge_e": -1.73, "born_charge_11_33_e": [-2.22, -2.37], "shift_against_N_pm_per_MV_per_cm": 0.02, "shift_against_N_pm_per_percent_of_strain": 0.66}}, "largest_shear_stress_that_the_held_shape_leaves_GPa": 0.8, "vacancies'_and_guest_anions'_sites": [{"what": "O", "bonded_sites": ["Al", "Al", "Al", "Ca"], "nearest_dopant_A": 1.9}, {"what": "O", "bonded_sites": ["Al", "Al", "Al", "Ca"], "nearest_dopant_A": 1.9}, {"what": "O", "bonded_sites": ["Al", "Al", "Ca", "Ca"], "nearest_dopant_A": 1.9}, {"what": "O", "bonded_sites": ["Al", "Al", "Al", "Ca"], "nearest_dopant_A": 1.9}], "effective_polar_frequency_11_33_per_cm": [641, 567], "ions'_part_of_the_permittivity_33": {"linear": 5.37, "between fields of ±1 MV/cm": 5.37}, "with_the_ions_clamped": {"e33_C_per_m2": -0.4, "C33_GPa": 427}, "ions'_part_of_e33_C_per_m2": {"linear": 2.06, "between strains of ±0.5%": 2.06}}}}, "changes": {"from": "AlN, stress-free", "the wurtzite phase's static permittivity along c": {"r²SCAN+rVV10": 0.6, "r²SCAN": 0.62, "PBEsol": 0.67, "LDA": 0.65, "HSE06": 0.6, "methods_agree_on_the_sign": "yes"}, "the wurtzite phase's e33, in C/m²": {"r²SCAN+rVV10": 0.15, "r²SCAN": 0.15, "PBEsol": 0.15, "LDA": 0.18, "HSE06": 0.14, "methods_agree_on_the_sign": "yes"}, "the wurtzite phase's d33 with its plane clamped, in pm/V": {"r²SCAN+rVV10": 1.28, "r²SCAN": 1.23, "PBEsol": 1.5, "LDA": 1.54, "HSE06": 1.26, "methods_agree_on_the_sign": "yes"}, "the wurtzite phase's thickness coupling kt², in %": {"r²SCAN+rVV10": 2.3, "r²SCAN": 2.2, "PBEsol": 2.5, "LDA": 2.9, "HSE06": 2.1, "methods_agree_on_the_sign": "yes"}, "the wurtzite phase's C33, in GPa": {"r²SCAN+rVV10": -65, "r²SCAN": -65, "PBEsol": -62, "LDA": -66, "HSE06": -65, "methods_agree_on_the_sign": "yes"}}, "r²SCAN+rVV10_structure_of_the_wurtzite_phase": {"cell_A": [[9.471, 0.0, 0.0], [0.0, 10.937, 0.0], [0.0, 0.0, 10.0]], "fractional_positions": {"Al": "0.9986 0.0028 0.0014; 0.1673 0.2509 0.9988; 0.0035 0.1677 0.2511; 0.1594 0.4159 0.2507; 0.9900 0.0017 0.5016; 0.1646 0.2537 0.4997; 0.0020 0.1687 0.7489; 0.1574 0.4196 0.7557; 0.9990 0.5011 0.9999; 0.1639 0.7489 0.0025; 0.0009 0.6682 0.2505; 0.1588 0.9150 0.2397; 0.9941 0.4981 0.5011; 0.1567 0.7527 0.5017; 0.9983 0.6663 0.7506; 0.1634 0.9182 0.7593; 0.3331 0.0008 0.0016; 0.5009 0.2477 0.0039; 0.3305 0.1725 0.2500; 0.5037 0.4044 0.2498; 0.5056 0.2452 0.4960; 0.3343 0.1600 0.7521; 0.3332 0.5024 0.0124; 0.4972 0.7521 0.9983; 0.3307 0.6815 0.2511; 0.5041 0.9180 0.2398; 0.5080 0.7519 0.5071; 0.3243 0.6774 0.7551; 0.4991 0.9183 0.7578; 0.6696 0.0010 0.9998; 0.8351 0.2479 0.9991; 0.6702 0.1631 0.2499; 0.8407 0.4071 0.2515; 0.6788 0.9989 0.5014; 0.8338 0.2493 0.4992; 0.6674 0.1611 0.7479; 0.8361 0.4156 0.7512; 0.6683 0.4932 0.9931; 0.8393 0.7535 0.9995; 0.8383 0.9184 0.2493; 0.6765 0.4992 0.5077; 0.8330 0.7489 0.5061; 0.6717 0.6681 0.7515; 0.8359 0.9173 0.7515", "Ca": "0.3333 0.9930 0.4877; 0.4886 0.4143 0.7439; 0.3330 0.5087 0.4799; 0.6677 0.6597 0.2415", "N": "0.0006 0.0056 0.1910; 0.1651 0.2523 0.1871; 0.0006 0.1630 0.4427; 0.1387 0.4083 0.4336; 0.0018 0.0018 0.6907; 0.1704 0.2543 0.6942; 0.0016 0.1672 0.9392; 0.1678 0.4190 0.9459; 0.9947 0.5021 0.1892; 0.1632 0.7499 0.1908; 0.9979 0.6648 0.4434; 0.9985 0.5004 0.6926; 0.1600 0.7564 0.6914; 0.0013 0.6656 0.9393; 0.1640 0.9163 0.9505; 0.3303 0.0014 0.2041; 0.5027 0.2414 0.1923; 0.3314 0.1899 0.4333; 0.5309 0.4064 0.4367; 0.3293 0.9937 0.7131; 0.5004 0.2212 0.6812; 0.3336 0.1672 0.9454; 0.4967 0.4164 0.9693; 0.3353 0.5047 0.2093; 0.4804 0.7631 0.1806; 0.3329 0.7138 0.4369; 0.4976 0.7508 0.6985; 0.3306 0.6671 0.9432; 0.5025 0.9194 0.9463; 0.6706 0.9993 0.1899; 0.8367 0.2455 0.1908; 0.6725 0.1592 0.4391; 0.8337 0.4148 0.4390; 0.6684 0.9934 0.6903; 0.8340 0.2487 0.6904; 0.6682 0.1665 0.9404; 0.8363 0.4136 0.9420; 0.8572 0.7630 0.1836; 0.6676 0.6659 0.4653; 0.8353 0.9135 0.4417; 0.6870 0.5081 0.6944; 0.8370 0.7538 0.6969; 0.6684 0.6650 0.9507; 0.8348 0.9197 0.9400", "O": "0.1300 0.9077 0.4285; 0.5362 0.9072 0.4297; 0.2978 0.5213 0.7024; 0.6740 0.4665 0.1805"}}, "run_times": ["one phase's search with PET-MAD, and its r²SCAN+rVV10 relaxations in our DFT code, 2 runs (96 atoms): 675 to 1,535 s each on 8 vCPUs (AMD EPYC, Intel Xeon).", "r²SCAN+rVV10 relaxations and responses to fields and strains, for 1 phase, in our DFT code (96 atoms): 1,116 s on 16 vCPUs (AMD EPYC 9755).", "the phases relaxed again in r²SCAN, in our DFT code, with steps from PET-MAD (96 atoms): 32 s on 8 vCPUs (AMD EPYC).", "r²SCAN relaxations and responses to fields and strains, for 1 phase, in our DFT code (96 atoms): 318 s on 16 vCPUs (AMD EPYC 9R45).", "the phases relaxed again in PBEsol, in our DFT code, with steps from PET-MAD (96 atoms): 66 s on 8 vCPUs (Intel Xeon).", "PBEsol relaxations and responses to fields and strains, for 1 phase, in our DFT code (96 atoms): 444 s on 16 vCPUs (Intel Xeon).", "the phases relaxed again in LDA, in our DFT code, with steps from PET-MAD (96 atoms): 45 s on 8 vCPUs (Intel Xeon).", "LDA relaxations and responses to fields and strains, for 1 phase, in our DFT code (96 atoms): 274 s on 16 vCPUs (Intel Xeon).", "HSE06 relaxations and responses to fields and strains, for 1 phase, in our DFT code (96 atoms): 9,298 s on 16 vCPUs (Intel Xeon)."]}